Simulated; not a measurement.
{"formula": "RbCaInF6", "space_group": "Imma", "property": "Bader charges", "method": {"name": "r²SCAN, with Bader's analysis of the density", "program": "our DFT code", "known_error": "In our tests on over 100 crystals, our DFT code's and VASP's mean charges of an element differed by 0.01 e in the median, and by about 0.3 e at most, in perchlorates, where our DFT code's match a calculation with all the electrons."}, "notes": ["Sites are numbered by element in the order of the structure's list, and are given only where an element's atoms differ by 0.05 e or more.", "A Bader charge is not an oxidation state: in a salt it's usually smaller, and in an alloy it also counts how the atoms share the space.", "Our own script averages the atoms' charges, and gives any maximum of the density on a bond between two like atoms of a non-metal or metalloid to those atoms.", "The remaining notes are on the crystal's structure and ground state.", "The gap of a halide in r²SCAN is typically 25 to 35% too narrow, by our tests."], "values": {"mean_charges_e": {"Rb": 0.95, "Ca": 1.68, "In": 2.2, "F": -0.81}, "charges_of_unlike_sites_e": {"F1": -0.85, "F2": -0.78, "F3": -0.8}, "mean_basin_volumes_Å3": {"Rb": 31.8, "Ca": 11.6, "In": 11.1, "F": 18.1}}, "structure": {"cell": {"a": 7.828, "b": 7.983, "c": 11.452}, "sites": [["Rb", "4e", 0, 0.25, 0.5764], ["Ca", "4c", 0.25, 0.25, 0.25], ["In", "4a", 0, 0, 0], ["F", "4e", 0, 0.25, 0.3371], ["F", "4e", 0, 0.25, 0.9435], ["F", "16j", 0.1913, 0.0472, 0.119]], "relaxed_in": "r²SCAN", "starting_structure": "a calculated one from the Alexandria database"}, "ground_state": {"method": "r²SCAN", "program": "our DFT code", "energy_above_hull_meV_per_atom": 72, "magnetic_order": "none"}, "notes_on_the_results": {"notes": ["The basins leave out 9% of the cell, where the density is under 0.001 electrons per bohr³."]}, "run_times": {"this_property": ["Our DFT code, r²SCAN single point with Bader charges (18 atoms, 5×5×5 k-mesh): 32 s on 4 vCPUs (Intel Xeon)."]}}